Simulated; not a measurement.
{"formula": "RbGa3Cl8", "space_group": "C2/m", "property": "electric field gradients and quadrupole couplings", "method": {"name": "r²SCAN+rVV10", "program": "dft", "known_error": "In our tests on 74 crystals, 83 quadrupole couplings of various elements lay typically 10% from the measured ones, and within 25% four times in five, though small ones can be far off."}, "notes": ["The gradients are for atoms at rest. Vzz is the tensor's principal value of largest size. A coupling is the size of eQVzz/h, for the isotope's tabulated quadrupole moment Q (Stone, IAEA, INDC(NDS)-0833, 2021). A site's number counts its element's sites in the structure's order.", "The remaining notes are on the crystal's structure and ground state.", "The gap of a halide in r²SCAN+rVV10 is typically 25 to 35% too narrow, by our tests."], "caution": "The crystal's structure or ground state is in some doubt; see the notes after the results.", "values": {"sites": {"Rb": {"Vzz_1e21_V_per_m2": -4.46, "asymmetry": 0.7, "isotope": "87Rb", "quadrupole_coupling_size_MHz": 14.4, "highest_NQR_line_MHz": 7.76}, "Ga1": {"Vzz_1e21_V_per_m2": -1.82, "asymmetry": 0.45, "isotope": "69Ga", "quadrupole_coupling_size_MHz": 7.52, "highest_NQR_line_MHz": 3.88}, "Ga2": {"Vzz_1e21_V_per_m2": -1.8, "asymmetry": 0.35, "isotope": "69Ga", "quadrupole_coupling_size_MHz": 7.46, "highest_NQR_line_MHz": 3.8}, "Cl1": {"Vzz_1e21_V_per_m2": 18.3, "asymmetry": 0.13, "Vzz_axis": "towards a neighbouring Ga", "isotope": "35Cl", "quadrupole_coupling_size_MHz": 36.2, "highest_NQR_line_MHz": 18.1}, "Cl2": {"Vzz_1e21_V_per_m2": 17.9, "asymmetry": 0.07, "Vzz_axis": "towards a neighbouring Ga", "isotope": "35Cl", "quadrupole_coupling_size_MHz": 35.4, "highest_NQR_line_MHz": 17.7}, "Cl3": {"Vzz_1e21_V_per_m2": 15.6, "asymmetry": 0.15, "Vzz_axis": "towards a neighbouring Ga", "isotope": "35Cl", "quadrupole_coupling_size_MHz": 30.8, "highest_NQR_line_MHz": 15.5}}}, "structure": {"cell": {"a": 9.902, "b": 7.125, "c": 10.169, "beta": 93.58}, "sites": [["Rb", "2a", 0, 0, 0], ["Ga", "2c", 0, 0, 0.5], ["Ga", "4i", 0.4324, 0, 0.7371], ["Cl", "4i", 0.3082, 0, 0.5532], ["Cl", "4i", 0.3288, 0, 0.9205], ["Cl", "8j", 0.0624, 0.2509, 0.7392]], "relaxed_in": "r²SCAN+rVV10", "starting_structure": "a calculated one from the Alexandria database"}, "ground_state": {"method": "r²SCAN+rVV10", "program": "dft", "energy_above_hull_meV_per_atom": 44, "magnetic_order": "none"}, "notes_on_the_results": {"notes": ["By Löwdin's projections, Cl1's p orbital along the axis of Vzz holds 1.60 electrons, and the two across it 1.90 each on average; Cl2's p orbital along the axis of Vzz holds 1.63 electrons, and the two across it 1.92 each on average; Cl3's p orbital along the axis of Vzz holds 1.63 electrons, and the two across it 1.90 each on average. These counts move charge from anions to cations, so they compare only between sites with like neighbours, and to about 0.03 electron. In our tests such counts followed large changes of a gradient, but not always those of about 10%.", "The remaining notes are on the crystal's structure and ground state.", "The crystal's relaxation moved far from the starting structure."]}, "run_times": {"this_property": ["r²SCAN+rVV10 single point with electric field gradients (12 atoms, 108 k-points): 11 s on 16 vCPUs (Intel Xeon).", "r²SCAN+rVV10 single point (12 atoms, 108 k-points): 13 s on 16 vCPUs (Intel Xeon).", "Together these used 6.4 vCPU-minutes."]}}